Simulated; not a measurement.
{"formula": "CdS", "space_group": "R3m", "property": "band gap under pressure", "method": {"name": "r²SCAN+rVV10, from cells of slightly less and more volume with the shape and atoms relaxed, at 0 K", "program": "dft", "known_error": "In our tests of r²SCAN on nine mostly stiff crystals without moments, the gap's dE/d ln V was on average 1.0 eV from the measured one and its dE/dP 7 meV per GPa, though a soft crystal's error per GPa can be many times that."}, "notes": ["The remaining notes are on the crystal's structure and ground state.", "The gap in r²SCAN+rVV10 is typically 20 to 30% too narrow, by our tests."], "values": {"gap_slope_with_pressure_meV_per_GPa": 37.2, "gap_slope_with_log_volume_eV": -2.34, "least_direct_gap_slope_with_log_volume_eV": -2.34, "hydrostatic_bulk_modulus_GPa": 63.0}, "measured": ["Measured on CdS (P63mc): bulk modulus 59 GPa.", "Measured on CdS (P63mc): bulk modulus 64.3 GPa.", "Measured on CdS (wurtzite, P63mc): pressure slope of the gap 45 meV/GPa (direct gap).", "Measured on CdS (P63mc): pressure slope of the gap 45 meV/GPa (direct).", "Measured on CdS (P63mc): pressure slope of the gap 45 meV/GPa."], "structure": {"cell": {"a": 4.141, "c": 30.343}, "sites": [["Cd", "3a", 0, 0, 0], ["Cd", "3a", 0, 0, 0.2221], ["Cd", "3a", 0, 0, 0.4444], ["S", "3a", 0, 0, 0.0836], ["S", "3a", 0, 0, 0.3057], ["S", "3a", 0, 0, 0.528]], "relaxed_in": "r²SCAN+rVV10", "starting_structure": "a calculated one from the Alexandria database"}, "ground_state": {"method": "r²SCAN+rVV10", "program": "dft", "energy_above_hull_meV_per_atom": 0, "band_gap_eV": 1.57, "magnetic_order": "none"}, "notes_on_the_results": {"notes": ["With 2% less and more volume (steps of 0.02 in ln V), and the shape and atoms relaxed, the pressure changes by +1.32 and −1.20 GPa, which is a bulk modulus of 63.0 GPa. Each 1% of volume changes a by 0.33% and c by 0.33%.", "The r²SCAN+rVV10 gap changes by +47 meV when squeezed and by −47 meV when stretched, so dE/d ln V is −2.34 eV and dE/dP is 37.2 meV per GPa.", "The gap stays direct, so the least direct gap has nearly the same slope."]}, "run_times": {"this_property": ["r²SCAN+rVV10 relaxation in a fixed cell, 5 runs (6 atoms, 338 k-points): from 6 s (1 step) to 12 s (4 steps) on 16 vCPUs (AMD EPYC), summing to 43 s.", "r²SCAN+rVV10 single point with band energies, 3 runs (6 atoms, 100 k-points): from 10 s (bands at 30 k-points) to 10 s (bands at 34 k-points) on 4 vCPUs (AMD EPYC), summing to 30 s.", "Together these used 13 vCPU-minutes."]}}